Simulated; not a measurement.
{"formula": "WB2", "space_group": "P6_3/mmc", "property": "the elastic constants, and the bulk, shear and Young's moduli", "method": {"name": "small strains, starting from the crystal as relaxed in rVV10", "program": "VASP 6.6.1", "run_in": "rVV10", "as_run": ["VASP strained the relaxed crystal, in rVV10."], "in_general": "The cell is strained slightly along each independent direction, its atoms are relaxed, and the elastic constants are read from the stresses, in the ground state's own method and magnetic order. The moduli are Hill's means for a dense polycrystal at 0 K. They say how a perfect crystal gives at first, and nothing of when it yields or breaks. Our DFT code, VASP or ABINIT gives the forces and stresses, and our own scripts fit the constants to them. Outside our DFT code they also relax the atoms, and they correct VASP's stress for its cutoff.", "caveats": ["This compound was long called W₂B₅, but is now known to be W₂B₄."]}, "notes": ["VASP strained the relaxed crystal, in rVV10."], "values": {"bulk_modulus_in_GPa": 317, "shear_modulus_in_GPa": 218, "Young's_modulus_in_GPa": 532}, "structure": {"cell": {"a": 3.025, "c": 14.16}, "sites": [["W", "4f", "1/3", "2/3", 0.6349], ["B", "2b", 0, 0, 0.25], ["B", "2c", "1/3", "2/3", 0.25], ["B", "4f", "1/3", "2/3", 0.0224]], "relaxed_in": "rVV10", "starting_structure": "a calculated one from the Materials Project"}, "notes_on_the_results": {"notes": ["Elastic constants in GPa (atoms relaxed under strains of about 2%, x along a and y in the plane of a and b): C₁₁ = 586, C₁₂ = 141, C₁₃ = 189, C₃₃ = 651, C₄₄ = 217.", "A polycrystal, by Hill's mean: bulk modulus 317 GPa, shear modulus 218 GPa, Young's modulus 532 GPa, Poisson's ratio 0.22."]}, "run_times": {"this_calculation": ["The learned potential PET-OMat, finite-difference Hessian to precondition DFT's relaxation, 4 runs (12 atoms): 9 to 12 s each on 4 vCPUs (Intel Xeon), summing to 42 s.", "VASP, rVV10 relaxation in a fixed cell for the elastic constants, 4 runs (12 atoms, 1,444 k-points, 3 steps): 4.8 to 15 min each on 16 vCPUs, summing to 36 min.", "Together these used 9.5 vCPU-hours."]}}